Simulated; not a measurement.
{"material": "ZnO with Mg on 66.7% of the cation sites, as a (0001) film at 0% biaxial strain", "series": ["ZnO with n Mg on cation sites, in a cell of 48 formula units, as a film at 0% strain: the number n changes", "ZnO with 32 Mg on cation sites, in a cell of 48 formula units, as a film: the strain changes"], "method": "Plane-wave PAW DFT in our DFT code, with static nuclei, in a neutral periodic cell of 48 formula units, Mg32Zn16O48. Structures were searched with the learned potential PET-MAD, which also proposed the steps, and relaxed on r²SCAN+rVV10's forces at the k-point (¼, ¼, ¼). Values in r²SCAN, PBEsol and LDA are each relaxed again in that functional, on its own lattice, and HSE06's are single points on the r²SCAN+rVV10 structures. Energies, gaps and charges are taken on four k-points that include Γ, after a search for lower electronic states, which also tries spin in the main method, and in the others if the gap is narrow. A gap is between the last filled and the first empty level there, a defect's included. The smooth cutoff is centred at 570 eV, or 510 eV in HSE06. The film is a bulk cell with no surfaces, whose plane is held at this strain from the same composition's stress-free wurtzite phase (positive is tensile). Its height is free. The cations are in one fixed quasi-random arrangement. Coordinations are Hoppe's effective ones, with their weighted bond lengths. The dopants' and vacancies' sites aren't searched again in the reversed state, so it can differ in energy. Uniform reversal is a climbing elastic band on which the columns of atoms along c are held in step. The atoms are otherwise free. A barrier is its top over the starting state. That top wasn't tested for a second unstable direction, so a lower way may lie beside it. The polarisation is half the charge that a reversal moves along c, by Berry phases. Those phases, and the images' and the reversed state's energies, are at (¼, ¼, ¼). The steepest slope is the field along c at which the band's own path would run downhill throughout. Nothing is relaxed in a field, so it only estimates the intrinsic coercive field. Real films switch by nuclei and moving walls, at lower fields. The free path holds no atoms, and its barrier depends on the cell's size. It was searched with PET-MAD, on which its way between the saddles rests. The other methods have only the saddle that is highest in the main one.", "known_errors": ["The checks against measurements give mean differences, for r²SCAN+rVV10 unless another method is named. Our marks were set beforehand. A value's is in brackets, and changes between compositions or stresses have to be within 50% of their size, with 80% going the right way.", "The polarisation, against the remanent one of AlScN, AlBN, AlYN, AlGdN, GaScN and ZnMgO films: 7% off on 15 values (mark 10%); the changes are 37% off; 6 of 6 go the right way. This met our marks.", "The steepest slope of a uniform reversal's energy against its polarisation, in stress-free cells, against alloy films' coercive fields: 4.0 times as large on 9 values (mark 50%). This missed our marks. In clamped AlScN it's 6 times. Films switch by nuclei and moving walls.", "That slope's relative changes, against those of coercive fields: the changes are 39% off; 12 of 14 go the right way. This met our marks.", "Barriers have no measured values. Other dopants weren't checked, nor the effects of vacancies.", "VASP's r²SCAN+rVV10 differs by 1% on 6 barriers (of 228 meV per formula unit on average).", "In undoped crystals, on 24 barriers (of 409 meV per formula unit on average), the differences from the RPA are 3% for r²SCAN+rVV10, 4% for r²SCAN, 8% for PBEsol, 4% for LDA and 2% for HSE06.", "The free path is searched twice, the second time harder, and the lower sound one is kept. ", "Our DFT code warns that the Berry phases' mesh is coarse, but 2×2×4 k-points changed 7 polarisations by 0.2% at most.", "Another quasi-random arrangement of the dopants changed 12 uniform barriers by 4% on average, and 19 meV per formula unit at most."], "starting_state": {"r²SCAN+rVV10": {"a_A": 3.257, "c_A": 5.102, "c_over_a": 1.566, "mean_u": 0.3881, "least_and_most_buckling_of_a_column_A": [0.56, 0.58], "volume_per_cation_site_A3": 23.44, "by_element": {"Mg": {"coordination": 4.0, "bond_A": 1.965, "bader_charge_e": 1.73}, "Zn": {"coordination": 4.0, "bond_A": 1.976, "bader_charge_e": 1.26}, "O": {"coordination": 4.0, "bond_A": 1.969, "bader_charge_e": -1.58}}, "mean_stress_in_the_plane_GPa": 0.0}, "gap_eV": {"r²SCAN+rVV10": 2.92, "HSE06": 4.13}}, "uniform_reversal": {"by the layered hexagonal structure": {"motion": "Each buckled layer flattens, and buckles the other way.", "barrier_meV_per_formula_unit": {"r²SCAN+rVV10": 134.8, "r²SCAN": 144.3, "PBEsol": 136.1, "LDA": 135.3, "HSE06": 169.7}, "polarisation_uC_per_cm2": {"r²SCAN+rVV10": 78.3, "r²SCAN": 78.4, "PBEsol": 78.2, "LDA": 79.9}, "steepest_slope_as_a_field_there_and_back_MV_per_cm": {"r²SCAN+rVV10": [19.3, 19.5], "r²SCAN": [20.5, 20.5], "PBEsol": [19.2, 18.9], "LDA": [19.3, 19.5]}, "reversed_state's_energy_meV_per_formula_unit": {"r²SCAN+rVV10": -0.2, "r²SCAN": -0.2, "PBEsol": -0.3, "LDA": -0.3}, "r²SCAN+rVV10": {"anions'_mean_travel_against_the_cations_A": 1.142, "effective_charge_of_an_anion_over_that_travel_e": -2.01, "images": {"charge_switched_uC_per_cm2": [0.0, 5.8, 13.7, 24.1, 37.7, 55.8, 78.3, 100.3, 118.8, 132.6, 142.9, 150.7, 156.7], "energy_meV_per_formula_unit": [0.0, 7.8, 28.1, 57.2, 90.4, 121.0, 134.9, 121.6, 90.6, 57.1, 27.9, 7.8, -0.2], "largest_force_left_eV_per_A": 0.03}}, "top": {"r²SCAN+rVV10": {"a_A": 3.257, "c_A": 4.49, "c_over_a": 1.378, "mean_u": 0.4999, "least_and_most_buckling_of_a_column_A": [0.0, 0.0], "volume_per_cation_site_A3": 20.63, "by_element": {"Mg": {"coordination": 4.0, "bond_A": 1.925, "bader_charge_e": 1.73}, "Zn": {"coordination": 3.5, "bond_A": 1.91, "bader_charge_e": 1.29}, "O": {"coordination": 3.8, "bond_A": 1.921, "bader_charge_e": -1.58}}, "mean_stress_in_the_plane_GPa": -23.3}, "gap_eV": {"r²SCAN+rVV10": 3.11, "HSE06": 4.37}}}}, "lowest_free_path_found": {"search": "PET-MAD relaxed 10 paths, towards 1 reversed state. The one that was kept, by its r²SCAN+rVV10 top, began as the route by the layered hexagonal structure, taken by single columns. It has 19 high summits in PET-MAD, of which r²SCAN+rVV10 refined 1.", "barrier_meV_per_formula_unit": {"r²SCAN+rVV10": 59.2, "r²SCAN": 55.9, "PBEsol": 53.5, "LDA": 58.1, "HSE06": 53.2}, "r²SCAN+rVV10": {"barrier_eV_per_cell": 2.84, "barrier_over_the_lowest_uniform_one": 0.44, "columns_at_the_top": {"under a fifth of the way": 14, "on their way": 1, "over four fifths of the way": 9}}, "top": {"r²SCAN+rVV10": {"a_A": 3.257, "c_A": 5.156, "c_over_a": 1.583, "mean_u": 0.4773, "least_and_most_buckling_of_a_column_A": [-0.6, 0.61], "volume_per_cation_site_A3": 23.69, "by_element": {"Mg": {"coordination": 3.9, "bond_A": 1.956, "bader_charge_e": 1.73}, "Zn": {"coordination": 4.0, "bond_A": 1.969, "bader_charge_e": 1.27}, "O": {"coordination": 3.9, "bond_A": 1.96, "bader_charge_e": -1.58}}, "mean_stress_in_the_plane_GPa": -1.8}, "gap_eV": {"r²SCAN+rVV10": 2.9, "HSE06": 4.1}}}, "changes": {"from": "ZnO with Mg on 66.7% of the cation sites, stress-free", "the barrier to uniform reversal by the layered hexagonal structure, in meV per formula unit": {"methods_agree_on_the_sign": "yes", "note": "The other case's record lists a doubt on this."}, "the barrier on the lowest free path found, in meV per formula unit": {"methods_agree_on_the_sign": "yes", "note": "The other case's record lists a doubt on this. The two paths differ in kind, as only one has its rows in step at its top."}, "the polarisation that reverses by the layered hexagonal structure, in μC/cm²": {"r²SCAN+rVV10": 0.0, "r²SCAN": -0.1, "PBEsol": 0.0, "LDA": 0.0, "methods_agree_on_the_sign": "too close to tell"}}, "r²SCAN+rVV10_structure_at_the_top_by_the_layered_hexagonal_structure": {"cell_A": [[9.772, 0.0, 0.0], [0.0, 11.284, 0.0], [0.0, 0.0, 8.98]], "fractional_positions": {"Mg": "0.9991 0.0004 0.9708; 0.9992 0.1686 0.2224; 0.1678 0.4158 0.2220; 0.9992 0.9999 0.4738; 0.9989 0.1689 0.7216; 0.0001 0.4990 0.9735; 0.1659 0.7499 0.9723; 0.1655 0.9168 0.2228; 0.9996 0.4994 0.4708; 0.1660 0.7499 0.4720; 0.1654 0.9177 0.7217; 0.3328 0.9992 0.9709; 0.5017 0.2503 0.9728; 0.3341 0.1678 0.2212; 0.5015 0.4162 0.2217; 0.3330 0.0001 0.4736; 0.3338 0.1673 0.7231; 0.5020 0.4161 0.7220; 0.3338 0.5002 0.9730; 0.4996 0.7500 0.9721; 0.3330 0.6659 0.2224; 0.3337 0.4994 0.4711; 0.5004 0.7507 0.4720; 0.3329 0.6658 0.7217; 0.4995 0.9174 0.7235; 0.6670 0.9981 0.9703; 0.6665 0.1656 0.2190; 0.8314 0.4165 0.2233; 0.8352 0.7492 0.9722; 0.6676 0.6676 0.2224; 0.6676 0.5011 0.4690; 0.8339 0.9169 0.7250", "Zn": "0.1676 0.2505 0.9737; 0.1666 0.2515 0.4704; 0.1686 0.4153 0.7222; 0.0010 0.6654 0.2205; 0.0007 0.6663 0.7241; 0.5013 0.2504 0.4711; 0.4988 0.9167 0.2209; 0.8310 0.2504 0.9748; 0.6660 0.9974 0.4731; 0.8319 0.2507 0.4686; 0.6660 0.1658 0.7232; 0.8314 0.4167 0.7210; 0.6665 0.5021 0.9740; 0.8342 0.9166 0.2202; 0.8342 0.7490 0.4722; 0.6671 0.6676 0.7219", "O": "0.9994 0.0016 0.2239; 0.1669 0.2484 0.2233; 0.9994 0.1663 0.4742; 0.1669 0.4185 0.4613; 0.0006 0.0021 0.7206; 0.1669 0.2500 0.7208; 0.9995 0.1672 0.9698; 0.1674 0.4175 0.9828; 0.9997 0.4988 0.2218; 0.1677 0.7504 0.2233; 0.0000 0.6659 0.4748; 0.1660 0.9168 0.4699; 0.0005 0.4974 0.7224; 0.1680 0.7512 0.7209; 0.0019 0.6647 0.9697; 0.1656 0.9168 0.9744; 0.3327 0.0006 0.2238; 0.4997 0.2507 0.2108; 0.3349 0.1669 0.4731; 0.5001 0.4162 0.4759; 0.3313 0.0007 0.7206; 0.5007 0.2499 0.7331; 0.3342 0.1656 0.9711; 0.5010 0.4181 0.9678; 0.3357 0.4998 0.2219; 0.4984 0.7506 0.2229; 0.3335 0.6664 0.4730; 0.4989 0.9167 0.4843; 0.3343 0.4993 0.7221; 0.4998 0.7488 0.7212; 0.3328 0.6667 0.9711; 0.4984 0.9159 0.9601; 0.6664 0.9972 0.2122; 0.8331 0.2498 0.2226; 0.6654 0.1639 0.4584; 0.8339 0.4172 0.4635; 0.6668 0.0006 0.7311; 0.8310 0.2508 0.7207; 0.6666 0.1647 0.9837; 0.8321 0.4181 0.9806; 0.6653 0.5006 0.2342; 0.8354 0.7511 0.2109; 0.6670 0.6689 0.4595; 0.8332 0.9157 0.4846; 0.6669 0.5017 0.7086; 0.8329 0.7491 0.7335; 0.6660 0.6675 0.9845; 0.8349 0.9163 0.9607"}}, "run_times": ["one route's r²SCAN+rVV10 relaxations and elastic bands in our DFT code, with starts and steps from PET-MAD (96 atoms): 465 s on 8 vCPUs (AMD EPYC).", "a search for paths with PET-MAD, and its r²SCAN+rVV10 saddles in our DFT code, 2 runs (96 atoms): 4,563 to 8,431 s each on 8 vCPUs (AMD EPYC, Intel Xeon).", "r²SCAN+rVV10 single points in our DFT code, with a search for lower electronic states and Bader charges (96 atoms): 713 s on 8 vCPUs (Intel Xeon).", "the phases, bands and saddle relaxed again in r²SCAN, in our DFT code, with steps from PET-MAD (96 atoms): 971 s on 8 vCPUs (Intel Xeon).", "r²SCAN single points in our DFT code, with a search for lower electronic states (96 atoms): 184 s on 8 vCPUs (Intel Xeon).", "the phases, bands and saddle relaxed again in PBEsol, in our DFT code, with steps from PET-MAD (96 atoms): 382 s on 8 vCPUs (AMD EPYC).", "PBEsol single points in our DFT code, with a search for lower electronic states (96 atoms): 108 s on 8 vCPUs (Intel Xeon).", "the phases, bands and saddle relaxed again in LDA, in our DFT code, with steps from PET-MAD (96 atoms): 287 s on 8 vCPUs (AMD EPYC).", "LDA single points in our DFT code, with a search for lower electronic states (96 atoms): 55 s on 8 vCPUs (Intel Xeon).", "HSE06 single points in our DFT code, with a search for lower electronic states (96 atoms): 851 s on 16 vCPUs (AMD EPYC).", "r²SCAN+rVV10 single points in our DFT code, with a search for lower electronic states and Berry phases (96 atoms): 477 s on 8 vCPUs (Intel Xeon).", "r²SCAN single points in our DFT code, with a search for lower electronic states and Berry phases (96 atoms): 274 s on 8 vCPUs (Intel Xeon).", "PBEsol single points in our DFT code, with a search for lower electronic states and Berry phases (96 atoms): 164 s on 8 vCPUs (Intel Xeon).", "LDA single points in our DFT code, with a search for lower electronic states and Berry phases (96 atoms): 175 s on 8 vCPUs (Intel Xeon)."]}